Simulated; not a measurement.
{"material": "amorphous Ga₃₈Sn₃₃In₂₉ oxide", "nominal_atomic_percent": {"Ga": 14.26, "In": 10.88, "O": 62.48, "Sn": 12.38}, "how_its_cells_were_made": "The learned potential PET-MAD-S 1.6 cooled 6 melts of about 101 atoms (starting temperature 3300 to 3800 K) at 74 to 84 K/ps, with its pressure corrected to DFT's, to 45% of their starting temperature, and then to 300 K in a few ps. VASP, in r²SCAN+rVV10 without spin, then relaxed each glass's atoms and volume at 0 K. Springs kept the hot anions from pairing. So fast a quench leaves more disorder than a real glass has, and the composition may really crystallise or unmix.", "cell": "Number 5 of 6. One cell's values scatter about the glass's.", "atoms_in_the_cell": {"Ga": 15, "In": 11, "O": 65, "Sn": 13}, "structure": {"method": "A learned potential's quench, last relaxed in r²SCAN+rVV10 by our DFT code.", "cubic_cell_side_angstrom": 10.986, "positions_angstrom": {"Ga": [[7.75, 7.92, 1.75], [5.54, 6.08, 10.55], [2.26, 5.42, 0.43], [1.73, 0.01, 4.77], [2.8, 9.01, 0.38], [7.64, 4.04, 2.6], [8.4, 5.5, 7.33], [5.83, 7.06, 7.9], [3.66, 6.32, 5.81], [9.85, 8.1, 3.74], [0.81, 5.56, 3.54], [7.52, 2.05, 5.17], [1.31, 7.66, 9.07], [7.05, 10.02, 4.53], [2.25, 2.32, 0.05]], "In": [[3.64, 1.61, 2.79], [5.57, 3.72, 7.48], [10.0, 10.47, 5.81], [3.26, 9.3, 7.5], [9.03, 2.39, 8.13], [6.62, 2.8, 10.57], [6.58, 6.75, 4.48], [10.17, 2.76, 0.47], [10.08, 3.64, 5.27], [1.63, 1.23, 7.95], [4.64, 0.66, 5.74]], "O": [[1.23, 6.02, 8.09], [2.17, 5.21, 2.27], [7.38, 1.3, 8.56], [0.91, 1.88, 1.24], [0.88, 3.65, 4.18], [5.82, 2.38, 5.79], [4.38, 6.61, 4.14], [4.31, 7.59, 6.9], [8.24, 3.53, 4.28], [0.02, 0.33, 4.0], [9.57, 7.04, 7.09], [1.94, 5.97, 5.22], [2.48, 0.96, 9.84], [0.04, 2.26, 9.09], [2.85, 1.59, 4.95], [5.86, 8.72, 4.03], [9.2, 10.05, 7.71], [6.19, 7.44, 0.94], [9.46, 0.93, 1.32], [3.8, 3.56, 3.59], [3.99, 4.55, 6.28], [3.32, 8.17, 1.98], [0.14, 8.54, 4.98], [3.91, 2.07, 0.8], [8.67, 9.28, 4.77], [5.42, 5.4, 8.73], [1.37, 8.38, 7.32], [5.25, 7.68, 9.64], [7.11, 8.4, 7.63], [2.12, 3.98, 10.24], [10.62, 8.17, 9.74], [3.55, 0.37, 7.49], [10.08, 4.28, 7.34], [5.35, 10.24, 8.99], [4.13, 5.45, 0.65], [8.23, 6.25, 9.09], [10.69, 4.8, 10.43], [2.32, 10.87, 2.86], [0.89, 0.09, 6.46], [7.64, 3.81, 7.38], [6.79, 6.09, 6.4], [9.19, 1.7, 6.04], [9.0, 7.14, 0.6], [9.94, 9.26, 2.16], [6.9, 2.56, 1.77], [7.59, 0.69, 3.82], [1.58, 7.05, 10.98], [6.8, 4.85, 0.17], [8.61, 3.22, 10.11], [5.0, 2.55, 9.25], [8.27, 7.13, 3.31], [9.19, 4.33, 1.62], [7.84, 9.42, 9.93], [6.47, 10.71, 6.16], [7.11, 9.68, 1.65], [4.97, 0.19, 3.54], [4.3, 10.14, 0.44], [2.68, 8.85, 9.51], [1.7, 3.19, 7.15], [1.06, 9.67, 0.71], [6.38, 0.7, 0.07], [3.19, 9.77, 5.18], [0.08, 6.98, 2.59], [6.26, 5.19, 3.0], [10.39, 5.76, 4.87]], "Sn": [[8.92, 8.2, 8.65], [6.02, 9.17, 10.79], [8.75, 5.28, 10.79], [7.18, 10.42, 8.06], [10.86, 7.95, 0.82], [4.26, 5.28, 2.65], [4.49, 0.75, 10.05], [0.4, 6.98, 6.24], [0.23, 10.97, 2.05], [4.02, 9.36, 3.36], [7.51, 0.65, 1.79], [0.66, 4.22, 8.68], [2.54, 3.56, 5.31]]}}, "density": {"method": "The volume that VASP's r²SCAN+rVV10 gave after the learned potential's quench.", "known_error": "It was 4% from the measured density (root mean square) in 45 oxide glasses and dense films.", "g_per_cm3": 6.13}, "thermal_conductivity": {"method": "Calculated by the harmonic theory of Allen and Feldman, in r²SCAN+rVV10 without spin, by our plane-wave PAW DFT code. That relaxed the cell's atoms again at its volume, to 0.003 eV/Å, and found its force constants by perturbation theory, at 500 eV and Γ. They were interpolated to 4×4×4 wavevectors, with the long-ranged forces of the Born charges. A mode's diffusivity sums its couplings to the others by the heat flux, and we gave that sum's delta function a Gaussian's standard deviation of 1 meV, which is four spacings of the lower half of the modes. The modes have Bose–Einstein statistics, and the structure is frozen at every temperature. Anharmonicity, the long free paths of sound waves, any electrons' heat and a film's interfaces are left out.", "known_error": "It usually reads low, and it failed its check on films. For about 55 bulk oxide glasses at room temperature, it gave a median 0.8 of the measured value, and 0.65 to 1.1 for eight in ten. About a quarter of those were measured as diffusivities, which we multiplied by our own heat capacities. For 19 oxide and nitride films the median was 0.8 too, but that range was 0.5 to 1.6, and it predicted the changes between one laboratory's films no better than assuming none. In–Zn and In–Ga–Zn oxides read 0.45 to 0.75, and no oxide of Hf or Zr could be checked. Other temperatures are nearly unchecked, and the cold values can be much lower still, as Si₃N₄'s was at 100 K.", "at_300_k_w_per_m_k": 0.754, "along_x_y_and_z_at_300_k_w_per_m_k": [0.739, 0.731, 0.792], "by_temperature_w_per_m_k": {"100 K": 0.409, "150 K": 0.545, "200 K": 0.64, "250 K": 0.707, "300 K": 0.754, "400 K": 0.813, "500 K": 0.845, "600 K": 0.864}}, "dielectric_response": {"method": "Perturbation theory in r²SCAN+rVV10 by our DFT code, on a shifted 2×2×2 mesh, with the ions' part from the harmonic modes at Γ. One soft mode can dominate that part in a cell.", "known_error": "These weren't themselves checked against measurements. In 356 oxide cells both constants were a median 2% above those of a method in VASP, whose static constant erred by about 25% against measured oxides. That one was 1.6 to 1.8 times too high for five of nine films with much La or Zr, and only 0.4 to 0.6 of the four highest measured constants, those of Nb₂O₅, SrTa₂O₆, LaLuO₃ and a bismuth borate.", "electronic_dielectric_constant": 4.02, "static_dielectric_constant": 12.4, "mean_born_charges_e": {"Ga": 2.99, "In": 3.27, "O": -2.04, "Sn": 4.0}}, "run_times": ["r²SCAN+rVV10 relaxation, perturbation theory with a field and Allen–Feldman sums in our DFT code (104 atoms): 814 s on 16 vCPUs (AMD EPYC)."]}